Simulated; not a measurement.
{"formula": "Ca3Si3O8(OH)2", "space_group": "P-1", "property": "effective masses", "method": {"name": "r²SCAN without spin–orbit coupling or phonons, as the bare bands' conductivity masses, averaged over each edge's carriers at 300 K", "program": "The DFT code and BoltzTraP2 26.3.1", "known_error": "We have no test on bands as narrow as its holes', whose masses depend strongly on the functional, and whose real carriers often hop as small polarons, while in our tests the electrons' masses of 12 semiconductors were 8% off HSE06's."}, "notes": ["A carrier's mass is the harmonic mean over directions.", "The distance to the next band is the least at one k-point, among the states within 0.1 eV of the edge.", "Coordinates of k are in the reciprocal axes of the conventional cell.", "The remaining notes are on the crystal's structure and ground state.", "The gap in r²SCAN is typically 20 to 30% too narrow, by our tests."], "structure": {"cell": {"a": 6.805, "b": 6.953, "c": 9.473, "alpha": 95.74, "beta": 108.68, "gamma": 95}, "sites": [["Ca", "2i", 0.1825, 0.2792, 0.3446], ["Ca", "2i", 0.2427, 0.096, 0.6801], ["Ca", "2i", 0.2676, 0.847, 0.0082], ["H", "2i", 0.0211, 0.4006, 0.6538], ["H", "2i", 0.0862, 0.4694, 0.8796], ["Si", "2i", 0.2705, 0.8023, 0.3759], ["Si", "2i", 0.2762, 0.304, 0.0489], ["Si", "2i", 0.3289, 0.6239, 0.661], ["O", "2i", 0.089, 0.1919, 0.0884], ["O", "2i", 0.0899, 0.6079, 0.2947], ["O", "2i", 0.1477, 0.9748, 0.4193], ["O", "2i", 0.1972, 0.7697, 0.7254], ["O", "2i", 0.2061, 0.4079, 0.5926], ["O", "2i", 0.2118, 0.5008, 0.9693], ["O", "2i", 0.3661, 0.1594, 0.9481], ["O", "2i", 0.4015, 0.8559, 0.2706], ["O", "2i", 0.4136, 0.7212, 0.5323], ["O", "2i", 0.4466, 0.3949, 0.2136]], "relaxed_in": "r²SCAN", "starting_structure": "a measured one from the Crystallography Open Database"}, "values": {"electron_mass_mₑ": 0.49, "electron_masses_by_direction_mₑ": {"at 3° from [101]": 0.48, "at 12° from [110]": 0.49, "at 18° from [1−10]": 0.51}, "electron_density_of_states_mass_mₑ": 0.49, "effective_density_of_conduction_states_at_300_K_per_cm3": 8.5e+18, "conduction_bottom_at": "Γ", "distance_to_the_next_conduction_band_eV": 1.28, "hole_mass_mₑ": 6.7, "hole_masses_by_direction_mₑ": {"at 11° from a": 4.4, "at 4° from b": 5.2, "at 11° from the normal to the ab plane": 38}, "hole_density_of_states_mass_mₑ": 6.6, "effective_density_of_valence_states_at_300_K_per_cm3": 4.2e+20, "valence_top_at": "zone-boundary point k = (0, 0.5, 0)", "distance_to_the_next_valence_band_eV": 0.11}, "ground_state": {"method": "r²SCAN", "program": "dft", "energy_above_hull_meV_per_atom": 0, "magnetic_order": "none"}, "run_times": {"this_property": ["r²SCAN single point with band energies, 5 runs (36 atoms, 24 k-points): from 27 s (bands at 74 k-points) to 41 s (bands at 320 k-points) on 16 vCPUs (AMD EPYC), summing to 2.9 min.", "BoltzTraP2, band interpolation and Boltzmann transport (36 atoms, 6 bands, 548 irreducible k-points): 5 s on 4 vCPUs (AMD EPYC).", "Together these used 46 vCPU-minutes."]}}